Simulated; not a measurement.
{"formula": "NbCo2", "space_group": "I4_1/amd", "property": "relaxed structure and ground state", "method": {"name": "r²SCAN0", "program": "dft", "in_general": "The crystal is relaxed with density functional theory in a plane-wave PAW code, using r²SCAN0, a hybrid of r²SCAN with a quarter of exact exchange, with spin. DFT starts from a learned potential's guess (PET-MAD or PET-OMat) where that lies near the starting structure, and from the starting structure too where the guess goes far. A few collinear magnetic orders are tried wherever a moment survives, and the relaxation keeps the starting symmetry unless such an order lowers it. All this is at 0 K, for perfectly ordered crystals, without zero-point energy, spin–orbit coupling, a Hubbard U or long-range dispersion forces. Here r²SCAN relaxes each crystal first and searches its magnetic orders. r²SCAN0 then relaxes it again on a coarser k-mesh, and its energy is corrected to the usual mesh by the change that r²SCAN shows between the two. In HSE06, where we tested it, that leaves an error of about 2 meV per atom in an insulator, and up to 20 in a metal. Where both functionals give a crystal no moments and a gap of over 0.15 eV, and r²SCAN shows that the coarser mesh displaces its structure, that is corrected in the same way.", "caveats": ["In a magnetic alloy or element, r²SCAN0 has several states of the d orbitals, and one of lower symmetry may lie below this one. In our tests in HSE06 one did in four of eight such metals, by 0.04 to 0.21 eV per atom. Opposed spins can themselves lower the symmetry and reach such a state, so the difference between the two orders may be off by as much.", "The hcp Co that was compared keeps the crystal's symmetry. In our tests in HSE06, a state of its d orbitals with lower symmetry lay up to 0.11 eV per atom below that, though still above fcc Co."]}, "notes": ["In a magnetic alloy or element, r²SCAN0 has several states of the d orbitals, and one of lower symmetry may lie below this one. In our tests in HSE06 one did in four of eight such metals, by 0.04 to 0.21 eV per atom. Opposed spins can themselves lower the symmetry and reach such a state, so the difference between the two orders may be off by as much.", "r²SCAN0 began from r²SCAN's result, and ran on a coarser k-mesh. Its energy is corrected to the usual mesh by the change that r²SCAN shows between the two, which in a metal leaves it uncertain by 5 to 20 meV per atom.", "The hcp Co that was compared keeps the crystal's symmetry. In our tests in HSE06, a state of its d orbitals with lower symmetry lay up to 0.11 eV per atom below that, though still above fcc Co."], "values": {"volume_Å3_per_atom": 13.93, "density_g_per_cm3": 8.37, "formation_energy_eV_per_atom": -0.052, "band_gap_eV": 0.0, "magnetic_order": "antiferromagnetic", "net_spin_moment_μB_per_formula_unit": 0.0, "largest_atomic_spin_moment_μB": 2.08}, "structure": {"origin_choice": 2, "cell": {"a": 4.68, "c": 7.633}, "sites": [["Nb", "4a", 0, 0.75, 0.125], ["Co", "8d", 0, 0, 0.5]], "relaxed_in": "r²SCAN0", "starting_structure": "a measured one from the Crystallography Open Database", "before_relaxation": {"space_group": "Fd-3m", "origin_choice": 2, "cell": {"a": 6.774}, "sites": [["Nb", "8a", 0.125, 0.125, 0.125], ["Co", "16d", 0.5, 0.5, 0.5]]}}, "measured": ["Measured at an unlisted temperature, in space group Fd-3m: a = 6.774 Å (Pargeter and Hume-Rothery, Journal of the Less-Common Metals 12, 366, 1967; COD 1525052). The relaxed volume is 7.6% larger. The relaxed crystal is less symmetric than the measured one: its cell's shape differs by strains of up to 9.5%."], "notes_on_the_results": {"notes": ["Relaxed NbCo₂: space group I4_1/amd, 6 atoms in the primitive cell, 13.93 Å³ per atom, 8.37 g/cm³", "The crystal began in space group Fd-3m with 6 atoms in the primitive cell, and lost some of that symmetry.", "Neighbours: Nb has 12 Co (8 at 2.78 and 4 at 3.09 Å) and 4 Nb at 3.02 Å. Co has 6 Co (2 at 2.34 and 4 at 2.53 Å) and 6 Nb (4 at 2.78 and 2 at 3.09 Å) [icosahedron].", "Formation energy: −0.052 eV per atom, from bcc Nb (space group Im-3m) and hcp Co (space group P6_3/mmc, antiferromagnetic in the lowest state that our search found in r²SCAN0, unlike the real metal).", "Magnetism: antiferromagnetic, with no net moment. Spins are parallel out to 2.34 Å, and opposed in all of the Co–Co pairs at 2.53 Å. The spins form alternating (001) layers, 1.9 Å apart. The moments within atomic spheres, whose radii are about 0.4 of each atom's shortest bond and so grow with it, are Co ±2.06 μB. r²SCAN searched the magnetic orders from six collinear starts, and its best with opposed spins was then relaxed in r²SCAN0, as were parallel spins. In r²SCAN0 it lies 142 meV per Co below them, give or take 30 on these k-meshes. In r²SCAN itself, the best order with opposed spins lies 67 meV per Co above parallel spins.", "r²SCAN had relaxed the crystal to 12.97 Å³ per atom.", "Band gap (r²SCAN0): none, so it is a metal."]}, "run_times": {"this_calculation": ["r²SCAN single point, 15 runs: from 3 s (6 atoms, 432 k-points, light settings) to 37 s (12 atoms, 784 k-points, spin-polarised) on 4 vCPUs, summing to 3.5 min.", "r²SCAN relaxation, 2 runs (spin-polarised): 6 s (6 atoms, 8×8×8 k-mesh, 5 steps) and 75 s (12 atoms, 256 k-points, 7 steps) on 4 vCPUs.", "r²SCAN relaxation (6 atoms, 8×8×8 k-mesh, spin-polarised, 8 steps): 12 s on 16 vCPUs (AMD EPYC).", "r²SCAN0 single point, 6 runs (6 atoms, 6×6×6 k-mesh, spin-polarised): 98 s to 4.2 min each on 16 vCPUs, summing to 15 min.", "r²SCAN0 relaxation, 3 runs (6 atoms, spin-polarised): from 2.7 min (6×6×6 k-mesh, 4 steps) to 10 min (6×6×6 k-mesh, 8 steps) on 16 vCPUs (AMD EPYC), summing to 23 min.", "Together these used 10 vCPU-hours."]}}